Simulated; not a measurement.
{"formula": "La4YSn3", "space_group": "I4/mcm", "property": "electric field gradients and quadrupole couplings", "method": {"name": "r²SCAN", "program": "dft", "known_error": "In our tests on 74 crystals, none a known magnet or with a U, 83 quadrupole couplings lay typically 10% from the measured ones, but small ones can be far off, and in four salts with nearly degenerate d orbitals Fe's Mössbauer splittings were mostly 1.6 to 3 times too large."}, "notes": ["The gradients are for atoms at rest. Vzz is the tensor's principal value of largest size. A coupling is the size of eQVzz/h, for the isotope's tabulated quadrupole moment Q (Stone, IAEA, INDC(NDS)-0833, 2021). A site's number counts its element's sites in the structure's order.", "Spin–orbit coupling is left out, which can move the gradients at and beside Sn. In our tests it moved some heavy elements' by next to nothing, and Bi's in Bi₂Se₃ by over half.", "The gradients are those of the magnetic state, whose order, uneven filling of the orbitals or slight distortion can give a site a gradient or an asymmetry that the structure's symmetry forbids. Where it makes a site's atoms differ, the largest is given. An NQR line leaves out the hyperfine field of that order, which would split it.", "The remaining notes are on the crystal's structure and ground state.", "r²SCAN can give a metal moments that are too large, or that the real one lacks, and can choose the wrong order."], "caution": "Some of these results are doubtful; see the notes after them.", "structure": {"cell": {"a": 12.634, "c": 6.401}, "sites": [["La", "16k", 0.0872, 0.2201, 0], ["Y", "4b", 0, 0.5, 0.25], ["Sn", "4a", 0, 0, 0.25], ["Sn", "8h", 0.1544, 0.6544, 0]], "relaxed_in": "r²SCAN", "starting_structure": "a guess, made by putting other elements into another crystal's structure, and relaxing or resizing it with learned potentials"}, "values": {"sites": {"La": {"Vzz_1e21_V_per_m2": -10.2, "asymmetry": 0.58, "Vzz_axis": "at right angles to c", "isotope": "139La", "quadrupole_coupling_size_MHz": 50.8, "highest_NQR_line_MHz": 10.5}, "Y": {"Vzz_1e21_V_per_m2": 3.28, "asymmetry": 0.0}, "Sn1": {"Vzz_1e21_V_per_m2": 19.8, "asymmetry": 0.0}, "Sn2": {"Vzz_1e21_V_per_m2": 6.95, "asymmetry": 0.89}}}, "ground_state": {"method": "r²SCAN", "program": "dft", "energy_above_hull_meV_per_atom": 0, "magnetic_order": "ferromagnetic", "kind_of_order_is_decided_in_this_method": false}, "notes_on_the_results": {"notes": ["At Y, Sn1 and Sn2, a coarser mesh of k-points may change the gradient by up to a quarter, or by 0.04 × 10²¹ V/m² where it is small.", "Where the asymmetry is near 1, Vzz's sign and axis say little.", "The remaining notes are on the crystal's structure and ground state.", "The magnetic order is undecided, since the lowest states are too close to rank with confidence."]}, "run_times": {"this_property": ["r²SCAN single point with electric field gradients, 2 runs (16 atoms, spin-polarised): 58 s (180 k-points) and 1.9 min (360 k-points) on 16 vCPUs."]}}